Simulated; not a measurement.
{"formula": "MoS2", "space_group": "P6_3/mmc", "property": "barrier to an ion's migration", "of": {"ion": "S", "charge": -2, "mechanism": "vacancy", "path": "the easiest"}, "method": {"name": "r²SCAN+rVV10 in a supercell, on paths from nudged elastic bands in the learned potential PET-MAD", "program": "The DFT code, with UPET 0.3.1 and ASE 3.30 for the paths", "known_error": "For doubly charged ions in crystals without moments we have compared only four barriers with measurements, which plain r²SCAN missed by 0.1 to 0.3 eV, three of them too low."}, "caution": "Some of these results are doubtful; see the notes after them.", "values": {"barrier_eV": null}, "structure": {"cell": {"a": 3.173, "c": 12.435}, "sites": [["Mo", "2c", "1/3", "2/3", 0.25], ["S", "4f", "1/3", "2/3", 0.6249]], "relaxed_in": "r²SCAN+rVV10", "starting_structure": "a measured one from the Crystallography Open Database"}, "ground_state": {"method": "r²SCAN+rVV10", "program": "dft", "energy_above_hull_meV_per_atom": 0, "magnetic_order": "none"}, "notes_on_the_results": {"notes": ["No barrier is given, since with the charge of S as a simple ion, the vacancy's supercell has an empty level that is no higher than the top of the crystal's valence band, so the vacancy wouldn't keep that charge in r²SCAN+rVV10.", "The search ran in the learned potential PET-MAD, in a supercell of 54 atoms that repeats every 9.5 Å, with the crystal's lattice held. The vacancy is made by removing S²⁻, against a uniform background charge.", "Energies are counted from the vacancy's lowest form, and the potential's values, with the same correction for the cell's size, are in brackets. Those come from structures that the potential relaxed and DFT didn't. The hop calculated in r²SCAN+rVV10 is one of 3.17 Å along a, with its saddle at 1.99 eV (1.95).", "The potential's own energies, on structures that it relaxed and DFT didn't, give 1.95 eV. Taken as they stand, DFT's give a path in the ab plane at 1.99 eV, which includes 0.00 eV for the cell's size, from structures that the potential relaxed and DFT didn't. That figure fails a check, so it may be far off, and doesn't count as a value.", "In the supercell the potential has 1.95 eV for the saddle that limits its own easiest path, and on the same structures, with no atom moved, a second potential, PET-OMat, has 1.90 eV.", "The remaining notes are on the crystal's structure and ground state.", "At its size, the gap in r²SCAN+rVV10 is typically 20 to 40% too narrow, by our tests, and can be under half the real one."]}, "run_times": {"this_property": ["The learned potential PET-MAD, relaxations and nudged elastic bands for a vacancy's hops (53 atoms, at least 4 paths, minima and saddles relaxed again with 323 atoms): 3.7 min on 16 vCPUs (Intel Xeon).", "The learned potential PET-MAD, finite-difference Hessian to precondition DFT's steps, 2 runs (53 atoms): 48 to 49 s each on 4 vCPUs (AMD EPYC).", "r²SCAN+rVV10 single point, 7 runs (53 atoms, 1 k-point, charged cell): 87 s to 3.2 min each on 4 vCPUs, summing to 16 min.", "Together these used 2.2 vCPU-hours."]}}